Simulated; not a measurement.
{"reaction": "[Pt(H₂O)₄]²⁺ + CH₂N₅⁻ ⇌ [Pt(CH₃N₅)(OH)(H₂O)₂]⁺ + H₂O", "what": "Binding of CH₂N₅⁻, to give Pt(II) with 1 × 5-aminotetrazolate, at a net charge of +1", "ligand": {"name": "5-aminotetrazolate", "as_a_neutral_molecule": "CH₃N₅", "SMILES_without_its_movable_protons,_and_with_its_donors_numbered": "Nc1[n-:1][n:2][n:3][n:4]1"}, "about": "An equilibrium in water at 25 °C and infinite dilution, of the sort that decides what wet etches, cleans and polishes dissolve and keep in solution. A complex here has one central atom, and is given in its lowest form found, with whatever number of bound waters that has. Ions and ligands are crossed to fill series, so many of these species would really precipitate, polymerise or react further, or form too slowly to be seen, and none of that is considered.", "series": ["Binding of CH₂N₅⁻, to give M(II) with 1 × 5-aminotetrazolate, at a net charge of +1", "Binding of L, with a charge of −1, to give Pt(II) with 1 × L, at a net charge of +1", "Binding of CH₂N₅⁻, to give Pt(II) with n × 5-aminotetrazolate, at a net charge of +2 − n"], "method": {"solvent": "There are two models of the water, both inside a continuum. The fuller one gives each solute 12 explicit outer waters, beyond any that are bound to its centre. The other has no outer waters. The continuum has no hydrogen bonds, and hydrates small or highly charged ions too weakly, so without outer waters a reaction that neutralises charge is often too favourable by many powers of ten.", "structures": "The learned potential OrbMol-v2, with a cheap continuum and corrections from DFT, searched the number of bound waters, the donors, the protons' places, the shape and the conformation. The lowest forms were then relaxed in B3LYP-D4 by PySCF, in C-PCM water with SMD's radii, with def2-SVP on H to F, def2-TZVP on heavier atoms (less the main groups' f functions), and diffuse functions on N, chalcogens and halogens. They were ranked by their free energy in ωB97M-V, the main method, less 8 kJ/mol for each bound water, which is our estimate of its gain from outer waters. The lowest was given outer waters, as were any close second and any likely form with one or two more bound waters, which may last only among outer ones. The lowest of those was then taken, by that method and the potential's vibrations, or by DFT's own where those were in doubt. It's used in every method. The model with no outer waters uses the form from which that cluster was begun, which needn't be its own lowest. Except under its clusters, a species is described below as it is with no outer waters.", "outer_waters": "The learned potential searched about 250 arrangements of the outer waters on that form, and B3LYP-D4 relaxed the whole of the likeliest cluster in which the solute keeps its protons and ligands. Its vibrations are from one-sided differences of DFT's forces, less the potential's estimate of their anharmonic error. A solute X has the chemical potential of X(H₂O)₁₂, less that of (H₂O)₁₂ at a twelfth of the liquid's concentration. One minimum so stands for the liquid's many arrangements. Bound waters may come off as it relaxes, which leaves more than 12 outer ones, and those further ones are subtracted at water's own chemical potential. The solute's conformation isn't searched again among the waters, so it may keep an inner hydrogen bond that they would really open. A free ligand, or an ion with only water's ligands, usually has the mean of two or three independent searches. Any CCSD(T) value with outer waters is ωB97M-V's, plus what CCSD(T) changes in the reaction without them, in which each proton is for this counted as H₃O⁺ less H₂O. There is none if a species has another form among the waters.", "free_energies": "All methods share the terms for nuclear motion: a rigid rotor with B3LYP-D4's unscaled harmonic vibrations, from differences of its forces, with Grimme's free-rotor entropy for modes under about 100 cm⁻¹. Small imaginary wavenumbers, which waters' nearly free turns often give, count as real. The terms include the spin's multiplicity and the symmetry number, which for a complex and its clusters is that of its donors on the nearest ideal polyhedron, halved if it's chiral and its ligand isn't. A linear complex has the whole molecule's, if that is larger. Other forms, conformers and orbital degeneracy aren't counted. Solutes are at 1 mol/L, and water is the pure liquid.", "energies": "Final energies are single points by PySCF, in the def2-TZVPD basis with density fitting, in SMD's continuum of water at 25 °C, with SMD18's radii for Br and I and at least 2 Å for each metal. Elements past Kr have def2's scalar-relativistic core potentials, and there is no other relativity, no spin–orbit coupling and no counterpoise correction. The second continuum is C-PCM, with 1.2 times the van der Waals radii (1.32 Å for H, and at least 2.4 Å for metals) and no surface tensions. The values in a vacuum are on the same structures. There most ions with two or more negative charges don't bind their last electrons, which only the basis holds in. CCSD(T) is a composite estimate of its basis limit in a vacuum, with ωB97M-V's solvation energy added: Hartree–Fock in quadruple zeta, MP2's correlation extrapolated from triple and quadruple zeta (both by PySCF), and Psi4's DLPNO-CCSD(T) less its local MP2 in triple zeta, with its normal cut-offs, but for a tight one on pairs and looser ones on triples. The bases are jun-cc-pV(n+d)Z for H, B to F and Al to Cl, cc-pwCVnZ for the d block, and aug-cc-pwCVnZ less its highest diffuse shell for the heavier p block, with core potentials from Cu on. The d block's outer cores and the heavier p block's d shells are correlated, and other cores are frozen. On 14 small reactions of ours, the local approximation was 0.014 eV (0.6% of their mean size) from canonical CCSD(T) on average, and at most 0.04 eV (3%), and bound every complex a little too weakly.", "water": "With outer waters, a water molecule's chemical potential is the step from (H₂O)₁₂ to (H₂O)₁₃, by the means of about 16 searches of each. Without them, it's that of one molecule in the continuum, at 55.34 mol/L.", "properties": "Charges, spins and Wiberg's bond orders are of ωB97M-V's orbitals in SMD, in intrinsic atomic orbitals that are built on the free atoms' Hartree–Fock orbitals. The frontier levels are that calculation's too, where the lowest empty one is often a diffuse state, and the dipole is about the centre of mass.", "tests": "Of 464 species that were searched again with twice the starts, 13 came out over 14 kJ/mol lower with outer waters, which is 2.5 powers of ten in a constant, and 13 as much higher. The largest fall was 25 kJ/mol. Of 925 searches of outer waters on ions that had several, 1 ended over 25 kJ/mol above their middle one, or the lower of two. Such a stray is left out, but wouldn't be noticed in a complex with a ligand, which nearly always has only one. In 189 reactions with no outer waters, ωB97M-V/def2-QZVPPD was 2.9 kJ/mol from the main method on average (4.2% of their free energies' mean size). In 189 reactions with no outer waters, ωB97M-V by Psi4 was 0.9 kJ/mol from the main method on average (1.3% of their free energies' mean size).", "runs": "The runs below include those on rival forms, whose warnings needn't apply to the forms that are used."}, "results": [{"model": "with 12 outer waters", "equation": "[Pt(H₂O)₄]²⁺ + CH₂N₅⁻ ⇌ [Pt(CH₃N₅)(OH)(H₂O)₂]⁺ + H₂O", "known_error": "Against 553 binding constants that were measured, or follow from measured constants, ωB97M-V's values with 12 outer waters were 2.5 powers of ten off on average (50% of their mean size), with a mean error of +1.8. The other methods' average misses were: PBE0-D3(BJ) 3.3, r²SCAN-D4 2.9, CCSD(T) 2.5 (on 131). Between like-charged cases that differ only in the ion or the ligand, the 2741 changes were off by 67% of their measured mean size, and 92% of the 1754 of a power of ten or more had the right sign. Within one oxidation state, the 2708 changes were off by 67% of their measured mean size, and 92% of the 1736 of a power of ten or more had the right sign. The check of ωB97M-V, whose marks were 2 powers of ten, 50% and 85%, was missed. For the 270 with a ligand that we class, like this one, as binding by one donor, the mean error was +0.3, with a standard deviation of 1.9. For the 137 with this case's charges, the mean error was +1.3, with a standard deviation of 2.0. Too few have this ion or this ligand to give an error for those.", "scatter": "Independent searches of one solute's outer waters scatter by about 6 kJ/mol, which here is a standard deviation of about 1.3 in the value.", "log₁₀ K of binding": {"ωB97M-V": 11.9, "PBE0-D3(BJ)": 13.1, "r²SCAN-D4": 13.7, "CCSD(T)": 12.4}, "agreement": "The 4 methods agree in sign, and span 1.8, or 15% of ωB97M-V's value. They share the structures and the model of the water, whose errors aren't in that spread."}, {"model": "with no outer waters", "equation": "[Pt(H₂O)₄]²⁺ + CH₂N₅⁻ ⇌ [Pt(CH₃N₅)(OH)(H₂O)₂]⁺ + H₂O", "known_error": "Against 553 binding constants that were measured, or follow from measured constants, ωB97M-V's values with no outer waters were 9.3 powers of ten off on average (185% of their mean size), with a mean error of +9.3. The other methods' average misses were: PBE0-D3(BJ) 10.0, r²SCAN-D4 10.1, LC-ωPBE-D3(BJ) 10.4, CCSD(T) 9.1 (on 188). Between like-charged cases that differ only in the ion or the ligand, the 2741 changes were off by 121% of their measured mean size, and 93% of the 1754 of a power of ten or more had the right sign. Within one oxidation state, the 2708 changes were off by 120% of their measured mean size, and 93% of the 1736 of a power of ten or more had the right sign. The check of ωB97M-V, whose marks were 2 powers of ten, 50% and 85%, was missed. For the 270 with a ligand that we class, like this one, as binding by one donor, the mean error was +6.9, with a standard deviation of 5.1. For the 137 with this case's charges, the mean error was +7.7, with a standard deviation of 4.2. Too few have this ion or this ligand to give an error for those.", "log₁₀ K of binding": {"ωB97M-V": 21.4, "PBE0-D3(BJ)": 25.0, "r²SCAN-D4": 25.6, "LC-ωPBE-D3(BJ)": 23.8, "CCSD(T)": 21.8}, "agreement": "The 5 methods agree in sign, and span 4.2, or 20% of ωB97M-V's value. They share the structures and the model of the water, whose errors aren't in that spread.", "in_another_continuum": {"ωB97M-V in C-PCM": 29.2}}], "free_energy's_parts_kJ_per_mol": {"ωB97M-V energy in a vacuum": -1095.1, "ωB97M-V SMD solvation": 955.0, "B3LYP-D4 nuclear motion, with spin and symmetry": 18.2, "total with no outer waters": -121.9, "ωB97M-V change to the model with outer waters": 54.1, "total with 12 outer waters": -67.8}, "species": [{"species": "[Pt(H₂O)₄]²⁺", "spin": "singlet", "spins_tried": ["singlet"], "coordination_number": 4, "shape": "square planar", "bonds_to_the_centre": [{"donor": "H₂O", "B3LYP-D4_lengths_Å": [2.039, 2.04, 2.04, 2.041], "ωB97M-V_bond_orders": [0.38, 0.38, 0.38, 0.38]}], "ωB97M-V_charges_e": {"Pt": 0.98, "H₂O, on average": 0.25}, "most_positive_proton": {"on": "O", "ωB97M-V_charge_e": 0.46, "B3LYP-D4_bond_length_Å": 0.976}, "ωB97M-V_levels_eV": {"highest filled": -10.311, "lowest empty": 0.051}, "ωB97M-V_dipole_D": 0.65, "ωB97M-V_SMD_solvation_energy_kJ_per_mol": -997.2, "CCSD_T1_diagnostic": 0.0139, "B3LYP-D4_zero_point_energy_kJ_per_mol": 272.6, "B3LYP-D4_symmetric_stretch_of_the_bonds_to_the_centre_cm⁻¹": 499, "symmetry_number": 8, "searched": {"relaxations by the learned potential": 264, "constitutions ranked by DFT": 3, "forms that DFT began to relax": 5}, "its_clusters_with_outer_waters": [{"hydrogen_bonds_given_to_the_outer_waters": 8, "hydrogen_bonds_taken_from_them": 1, "ωB97M-V_charge_on_them_e": 0.76, "B3LYP-D4_bonds_to_the_centre_Å": {"H₂O": [2.037, 2.038, 2.044, 2.045]}, "ωB97M-V_chemical_potential_less_that_with_no_outer_waters_kJ_per_mol": -75.3}, {"hydrogen_bonds_given_to_the_outer_waters": 8, "hydrogen_bonds_taken_from_them": 2, "ωB97M-V_charge_on_them_e": 0.74, "B3LYP-D4_bonds_to_the_centre_Å": {"H₂O": [2.038, 2.041, 2.043, 2.046]}, "ωB97M-V_chemical_potential_less_that_with_no_outer_waters_kJ_per_mol": -69.6}, {"hydrogen_bonds_given_to_the_outer_waters": 8, "hydrogen_bonds_taken_from_them": 2, "ωB97M-V_charge_on_them_e": 0.74, "B3LYP-D4_bonds_to_the_centre_Å": {"H₂O": [2.037, 2.042, 2.043, 2.05]}, "ωB97M-V_chemical_potential_less_that_with_no_outer_waters_kJ_per_mol": -62.2}]}, {"species": "CH₂N₅⁻", "spin": "singlet", "most_positive_proton": {"on": "N", "ωB97M-V_charge_e": 0.323, "B3LYP-D4_bond_length_Å": 1.018}, "ωB97M-V_most_negative_donor's_charge_e": -0.46, "ωB97M-V_levels_eV": {"highest filled": -8.246, "lowest empty": 1.527}, "ωB97M-V_dipole_D": 6.86, "ωB97M-V_SMD_solvation_energy_kJ_per_mol": -283.6, "CCSD_T1_diagnostic": 0.0136, "B3LYP-D4_zero_point_energy_kJ_per_mol": 131.9, "symmetry_number": 1, "searched": {"relaxations by the learned potential": 176, "constitutions ranked by DFT": 1, "forms that DFT began to relax": 3}, "its_clusters_with_outer_waters": [{"hydrogen_bonds_given_to_the_outer_waters": 1, "hydrogen_bonds_taken_from_them": 5, "ωB97M-V_charge_on_them_e": -0.41, "ωB97M-V_chemical_potential_less_that_with_no_outer_waters_kJ_per_mol": 4.0}, {"hydrogen_bonds_given_to_the_outer_waters": 1, "hydrogen_bonds_taken_from_them": 6, "ωB97M-V_charge_on_them_e": -0.39, "ωB97M-V_chemical_potential_less_that_with_no_outer_waters_kJ_per_mol": 0.6}, {"hydrogen_bonds_given_to_the_outer_waters": 2, "hydrogen_bonds_taken_from_them": 6, "ωB97M-V_charge_on_them_e": -0.38, "ωB97M-V_chemical_potential_less_that_with_no_outer_waters_kJ_per_mol": 3.7}]}, {"species": "[Pt(CH₃N₅)(OH)(H₂O)₂]⁺", "spin": "singlet", "spins_tried": ["singlet"], "coordination_number": 4, "shape": "square planar", "opposite_each_other": ["H₂O and OH", "H₂O and ring N (like atom 1) of CH₃N₅"], "bonds_to_the_centre": [{"donor": "ring N (like atom 1) of CH₃N₅", "B3LYP-D4_lengths_Å": [1.994], "ωB97M-V_bond_orders": [0.49]}, {"donor": "OH", "B3LYP-D4_lengths_Å": [1.993], "ωB97M-V_bond_orders": [0.55]}, {"donor": "H₂O", "B3LYP-D4_lengths_Å": [2.081, 2.104], "ωB97M-V_bond_orders": [0.3, 0.29]}], "ωB97M-V_charges_e": {"Pt": 0.86, "CH₃N₅": 0.28, "H₂O, on average": 0.19, "OH": -0.52}, "the_ligands'_movable_protons_are_on": {"ring N (like atom 1)": 1}, "most_positive_proton": {"on": "O", "ωB97M-V_charge_e": 0.451, "B3LYP-D4_bond_length_Å": 0.975}, "ωB97M-V_levels_eV": {"highest filled": -9.314, "lowest empty": 0.584}, "ωB97M-V_dipole_D": 1.78, "ωB97M-V_SMD_solvation_energy_kJ_per_mol": -295.0, "CCSD_T1_diagnostic": 0.0159, "B3LYP-D4_zero_point_energy_kJ_per_mol": 343.1, "symmetry_number": 1, "searched": {"relaxations by the learned potential": 440, "constitutions ranked by DFT": 43, "forms that DFT began to relax": 9}, "B3LYP-D4_harmonic_wavenumbers_cm⁻¹": "44 87 99 138 160 172 204 217 236 268 274 281 317 332 425 439 469 561 577 618 664 678 730 742 771 778 821 944 1042 1074 1085 1160 1203 1359 1466 1502 1526 1592 1595 1715 3222 3575 3604 3635 3689 3751 3758 3761", "B3LYP-D4_atoms_Å": "Pt 0.000 0.000 0.000; N 0.938 -3.345 0.086; C -0.186 -2.974 0.676; N -0.684 -1.721 0.742; N -1.855 -1.774 1.421; N -2.107 -2.969 1.774; N -1.089 -3.738 1.329; H 1.502 -2.581 -0.327; H 1.241 -4.313 0.103; O 0.698 1.818 -0.733; O -1.814 0.899 0.574; O 1.702 -0.813 -0.642; H 0.113 2.198 -1.415; H -1.682 1.678 1.144; H 2.389 -0.548 -0.008; H -1.072 -4.745 1.498; H 1.564 1.699 -1.167; H -2.331 0.259 1.107", "its_clusters_with_outer_waters": [{"hydrogen_bonds_given_to_the_outer_waters": 6, "hydrogen_bonds_taken_from_them": 4, "ωB97M-V_charge_on_them_e": 0.31, "B3LYP-D4_bonds_to_the_centre_Å": {"ring N (like atom 1) of CH₃N₅": [2.011], "OH": [2.009], "H₂O": [2.052, 2.084]}, "ωB97M-V_chemical_potential_less_that_with_no_outer_waters_kJ_per_mol": -21.2}], "the_first_cluster's_B3LYP-D4_atoms_Å": "Pt 0.000 0.000 0.000; N -0.736 -2.961 -1.412; C -0.878 -2.876 -0.079; N -0.605 -1.795 0.675; N -0.933 -2.104 1.949; N -1.401 -3.291 2.008; N -1.378 -3.796 0.763; H 0.024 -2.372 -1.778; H -0.940 -3.860 -1.860; O 0.582 1.817 -0.757; O -1.300 0.998 1.287; O 1.237 -0.947 -1.267; H 0.504 1.814 -1.762; H -1.152 1.998 1.286; H 1.297 -0.397 -2.064; H -1.713 -4.780 0.539; H 1.538 1.991 -0.521; H -1.169 0.723 2.244; O 1.790 3.261 2.273; H 2.299 2.823 1.552; H 1.823 2.640 3.016; O 3.075 2.103 0.102; H 3.721 2.625 -0.396; H 3.383 1.155 0.063; O -2.168 -6.246 -0.023; H -2.238 -6.019 -0.987; H -3.064 -6.495 0.251; O -0.795 3.564 1.448; H -1.293 3.979 2.169; H 0.143 3.510 1.773; O -4.340 -3.621 -2.785; H -5.027 -3.835 -2.135; H -3.993 -2.738 -2.512; O 0.232 1.777 -3.354; H -0.687 1.414 -3.471; H 0.816 1.154 -3.812; O -0.865 0.066 3.728; H -0.876 -0.836 3.333; H -1.637 0.101 4.313; O 3.578 -0.535 -0.031; H 2.741 -0.762 -0.531; H 4.307 -0.818 -0.602; O -2.179 -5.281 -2.552; H -2.989 -4.723 -2.684; H -2.124 -5.857 -3.330; O -3.067 -1.255 -2.093; H -2.240 -1.760 -1.957; H -3.296 -0.908 -1.193; O -2.332 0.941 -3.565; H -2.642 0.786 -4.469; H -2.599 0.134 -3.056; O -3.689 -0.236 0.377; H -3.838 -0.946 1.020; H -2.905 0.246 0.717"}], "run_times": ["a search by a learned potential (OrbMol-v2, with a cheap continuum), with single points by B3LYP-D4 in C-PCM water in PySCF, 3 runs (3 to 13 atoms): 18 to 96 s each on 8 vCPUs (AMD EPYC, Intel Xeon).", "relaxation of the likeliest forms by B3LYP-D4 in C-PCM water, in PySCF, 3 runs (3 to 13 atoms): 17 to 214 s each on 4 vCPUs (AMD EPYC).", "a search by a learned potential (OrbMol-v2, with a cheap continuum), with single points and forces by B3LYP-D4 in C-PCM water in PySCF (13 atoms): 95 s on 8 vCPUs (AMD EPYC).", "vibrations by B3LYP-D4 in C-PCM water, in PySCF, 4 runs (3 to 13 atoms): 5 to 333 s each on 4 vCPUs (AMD EPYC, Intel Xeon).", "def2-TZVPD single points in PySCF, in four functionals in SMD water, and in ωB97M-V also in C-PCM and a vacuum, 9 runs (3 to 18 atoms): 11 to 1,101 s each on 4 vCPUs (AMD EPYC, Intel Xeon).", "relaxation of the likeliest forms by B3LYP-D4 in C-PCM water, in PySCF, 2 runs (13 to 18 atoms): 69 to 492 s each on 8 vCPUs (AMD EPYC).", "a search of outer waters by a learned potential (OrbMol-v2, with a cheap continuum), 7 runs (44 to 54 atoms): 425 to 1,235 s each on 32 vCPUs (AMD EPYC, Intel Xeon).", "relaxation with outer waters by B3LYP-D4 in C-PCM water, in PySCF, 7 runs (44 to 54 atoms): 413 to 1,220 s each on 16 vCPUs (AMD EPYC, Intel Xeon).", "vibrations with outer waters by B3LYP-D4 in C-PCM water, in PySCF, 11 runs (44 to 54 atoms): 1,120 to 2,920 s each on 32 vCPUs (AMD EPYC, Intel Xeon).", "def2-TZVPD single points in PySCF, in three functionals in SMD water, 6 runs (44 to 49 atoms): 691 to 810 s each on 16 vCPUs (AMD EPYC, Intel Xeon).", "a search by a learned potential (OrbMol-v2, with a cheap continuum), with single points and forces by B3LYP-D4 in C-PCM water in PySCF, 2 runs (21 atoms): 314 to 356 s each on 16 vCPUs (AMD EPYC, Intel Xeon).", "vibrations by B3LYP-D4 in C-PCM water, in PySCF (18 atoms): 280 s on 16 vCPUs (AMD EPYC).", "def2-TZVPD single points in PySCF, in three functionals in SMD water (54 atoms): 720 s on 32 vCPUs (AMD EPYC)."]}